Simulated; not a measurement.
{"formula": "Cr3Ni13", "space_group": "Amm2", "property": "relaxed structure and formation energy", "method": {"name": "r²SCAN", "program": "dft", "known_error": "On magnetic metals in our tests, it missed measured formation enthalpies by 0.08 eV per atom and volumes by 2% on average. Its competing phases and elements may have used any of our builds. Put on one zero, their energies agreed within 0.13 meV per atom in nine of ten, but about one magnetic run in fifty ended in another state."}, "notes": ["A learned potential took the relaxation's first steps, and DFT finished it. No distortion of lower symmetry was looked for, except any that an order of spins or orbitals brings, so the crystal may be unstable against one.", "The hull is built from a list of measured and predicted phases of these elements, in the same method. Most of those were relaxed by a learned potential and then loosely by DFT, which in a few left the potential's cell as it was.", "In our tests the cohesive energies of 22 transition metals missed by 0.4 eV per atom on average, and a compound carries its elements' errors in proportion.", "The states at the Fermi level are averaged over about 0.1 eV.", "A label such as Cr1 counts that element's sites, in the structure's order.", "The formation energy is relative to antiferromagnetic bcc Cr and ferromagnetic fcc Ni.", "Our list of phases has no other structure of this formula, so none was compared.", "r²SCAN puts the magnetic metals Cr, Fe and Co too low in energy beside many of their compounds, so one that has been made can seem unstable, most of all where that element is among its competing phases. In our tests, the formation energies of CoSb, Co₂P, Zr₂Co, HfCo₂, FeGe, FeSi and Cr₃Si lay about 0.1 to 0.2 eV per atom above measured ones, but those of Pt's alloys with Cr or Fe (CrPt₃, FePt, FePt₃ and Fe₃Pt) lay about as far below.", "r²SCAN can give a metal moments that are too large, or that the real one lacks, and can choose the wrong order."], "caution": "Some of these results are doubtful; see the notes after them.", "values": {"formation_energy_eV_per_atom": 0.045, "energy_above_hull_meV_per_atom": 45, "cohesive_energy_eV_per_atom": 4.39, "band_gap_eV": 0.0, "states_at_fermi_level_per_eV_per_atom": 1.1, "unenhanced_sommerfeld_coefficient_mJ_per_K2_per_mol_of_atoms": 2.6, "density_g_per_cm3": 8.7, "volume_Å3_per_atom": 10.96, "magnetic_order": "ferrimagnetic", "kind_of_order_is_decided_in_this_method": true, "net_moment_μB_per_formula_unit": 6.9, "dimensions_of_bonding": 3, "is_polar": true, "nearest_neighbours_Å": {"Ni–Ni": 2.45, "Cr–Ni": 2.46}, "neighbours": {"Cr1": "10 Ni at 2.46 to 2.53 Å and 2 Cr at 2.51 Å [cuboctahedron]", "Cr2": "11 Ni at 2.48 to 2.52 Å and 1 Cr at 2.51 Å [cuboctahedron]", "Ni1, Ni2, Ni3 and Ni6": "10 Ni at 2.45 to 2.53 Å and 2 Cr at 2.49 to 2.50 Å [cuboctahedron]", "Ni4": "11 Ni at 2.45 to 2.51 Å and 1 Cr at 2.49 Å [cuboctahedron]", "Ni5": "4 Cr (1 at 2.46, 2 at 2.52 and 1 at 2.53 Å) and 8 Ni at 2.47 to 2.53 Å [cuboctahedron]", "Ni7": "9 Ni at 2.47 to 2.51 Å and 3 Cr (1 at 2.48, 1 at 2.51 and 1 at 2.52 Å) [cuboctahedron]"}, "lowest_mixture_of_other_formulas": [{"formula": "Ni", "share_of_atoms": 0.812}, {"formula": "Cr", "share_of_atoms": 0.188}], "energy_above_that_mixture_meV_per_atom": 45}, "structure": {"cell": {"a": 7.026, "b": 7.097, "c": 7.033}, "sites": [["Cr", "2a", 0, 0, 0], ["Cr", "4c", 0.2512, 0, 0.2538], ["Ni", "2a", 0, 0, 0.5064], ["Ni", "2b", 0.5, 0, 0.002], ["Ni", "2b", 0.5, 0, 0.506], ["Ni", "4c", 0.2531, 0, 0.7515], ["Ni", "4d", 0, 0.2532, 0.2541], ["Ni", "4e", 0.5, 0.2526, 0.2531], ["Ni", "8f", 0.2521, 0.2519, 0.0027]], "relaxed_in": "r²SCAN", "before_relaxation": {"source": "a calculated one from the Alexandria database", "space_group": "Amm2", "cell": {"a": 7.002, "b": 7.117, "c": 7.074}, "sites": [["Cr", "2a", 0, 0, 0], ["Cr", "4c", 0.2497, 0, 0.2564], ["Ni", "2a", 0, 0, 0.5033], ["Ni", "2b", 0.5, 0, 0.0072], ["Ni", "2b", 0.5, 0, 0.5054], ["Ni", "4c", 0.2497, 0, 0.7555], ["Ni", "4d", 0, 0.2477, 0.2555], ["Ni", "4e", 0.5, 0.2483, 0.255], ["Ni", "8f", 0.2504, 0.2495, 0.0049]]}}, "notes_on_the_results": {"notes": ["The relaxed crystal is itself among the listed phases, one from Alexandria.", "A non-collinear magnetic order, of which none was calculated, is likely to be lower.", "In its magnetic order, a distortion shifts atoms by up to 0.02 Å, which is averaged out in the structure that is given."]}, "run_times": {"relaxation_and_ground_state": ["The learned potential PET-OMat, first guess at the structure, which DFT may not use (16 atoms): 10 s on 4 vCPUs (Intel Xeon).", "r²SCAN single point, 2 runs (16 atoms): 59 s (256 k-points, light settings) and 70 s (72 k-points, spin-polarised) on 4 vCPUs (Intel Xeon).", "r²SCAN single point, 13 runs (spin-polarised): from 12 s (16 atoms, 256 k-points, light settings) to 3.1 min (32 atoms, 128 k-points, light settings) on 16 vCPUs, summing to 14 min.", "r²SCAN relaxation, 4 runs (spin-polarised): from 33 s (16 atoms, 216 k-points, 5 steps) to 2.6 min (32 atoms, 128 k-points, 5 steps) on 16 vCPUs, summing to 5.5 min.", "r²SCAN single point, 4 runs (32 atoms, 128 k-points, spin-polarised, light settings): 2.5 to 20 min each on 16 vCPUs (Intel Xeon), summing to 30 min.", "r²SCAN single point (32 atoms, 128 k-points, spin-polarised, light settings): 8.0 min on 32 vCPUs (Intel Xeon).", "r²SCAN single point, with its SCF unconverged (32 atoms, 128 k-points, spin-polarised, light settings): 9.4 min on 16 vCPUs (Intel Xeon).", "r²SCAN single point (32 atoms, 128 k-points, spin-polarised, light settings): 4.3 min on 4 vCPUs (Intel Xeon).", "r²SCAN single point, 2 runs (32 atoms, 256 k-points, spin-polarised): 1.9 to 6.9 min each on 16 vCPUs (Intel Xeon).", "r²SCAN relaxation, 2 runs (32 atoms, 128 k-points, spin-polarised): 6.6 min (7 steps) and 7.3 min (6 steps) on 16 vCPUs (Intel Xeon).", "r²SCAN single point with band energies (32 atoms, 256 k-points, bands at 130 k-points, spin-polarised): 16 min on 16 vCPUs (Intel Xeon).", "Together these used 31 vCPU-hours."]}}